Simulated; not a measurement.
{"formula": "Nb2Te6I", "space_group": "P2_1/c", "property": "spin–orbit splittings at the band edges", "method": {"name": "r²SCAN with spin–orbit coupling", "program": "dft", "known_error": "In our tests on 11 semiconductors with no atom heavier than tellurium, r²SCAN's split-off energies were typically 5% under the measured ones (in Carrier and Wei, arXiv:cond-mat/0403409), while its gaps are usually too narrow, and its spin splittings have had only one test against measurement (Sakano et al., arXiv:1205.3005)."}, "notes": ["The bands, and so the gap, were made self-consistent with spin–orbit coupling, with no atom moved.", "The crystal has an inversion, which with time reversal keeps every level twofold, so no band's spins are split.", "The remaining notes are on the crystal's structure and ground state.", "Without spin–orbit coupling, a narrow gap in r²SCAN+rVV10 of a compound of Sb, Te, Hg or Tl can be too wide as well as too narrow."], "caution": "The crystal's structure or ground state is in some doubt; see the notes after the results.", "values": {"r²SCAN_gap_without_the_coupling_eV": 0.67, "r²SCAN_gap_with_the_coupling_eV": 0.61, "valence_top_at": "Γ", "conduction_bottom_at": "Γ", "valence_spin_splitting_meV": 0, "valence_spin_splitting_coefficient_α_eV_Å": 0, "conduction_spin_splitting_meV": 0, "conduction_spin_splitting_coefficient_α_eV_Å": 0}, "structure": {"cell": {"a": 9.26, "b": 13.567, "c": 9.673, "beta": 112.33}, "sites": [["Nb", "4e", 0.0244, 0.0247, 0.3686], ["Nb", "4e", 0.3252, 0.5073, 0.3711], ["Te", "4e", 0.0454, 0.0675, 0.9119], ["Te", "4e", 0.1249, 0.6909, 0.2729], ["Te", "4e", 0.1506, 0.1424, 0.6416], ["Te", "4e", 0.2585, 0.6018, 0.0889], ["Te", "4e", 0.4161, 0.5897, 0.6623], ["Te", "4e", 0.4564, 0.1662, 0.0311], ["I", "4e", 0.313, 0.0837, 0.3463]], "relaxed_in": "r²SCAN+rVV10", "starting_structure": "a calculated one from the Materials Project"}, "ground_state": {"method": "r²SCAN+rVV10", "program": "dft", "energy_above_hull_meV_per_atom": 0, "magnetic_order": "none"}, "notes_on_the_results": {"notes": ["Without the coupling, neither edge is a threefold level that lies clear of the other bands, so no split-off energy is given.", "The remaining notes are on the crystal's structure and ground state.", "The ground state's band edges weren't searched for again with spin–orbit coupling, so its gap with that may be too wide."]}, "run_times": {"this_property": ["r²SCAN single point, 2 runs (36 atoms): 23 s (12 k-points) and 45 s (40 k-points) on 16 vCPUs (Intel Xeon).", "r²SCAN single point with band energies, 2 runs (36 atoms, 24 k-points): 61 s (bands at 22 k-points) and 1.9 min (bands at 69 k-points) on 16 vCPUs (Intel Xeon).", "r²SCAN+SOC single point with band energies (36 atoms, 20 k-points, with a search for the band edges over many further k-points): 2.5 min on 16 vCPUs (Intel Xeon).", "Together these used 1.7 vCPU-hours."]}}